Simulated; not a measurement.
{"formula": "NaPbCu2Cl6", "space_group": "P1", "property": "relaxed structure and formation energy", "method": {"name": "r²SCAN+rVV10", "program": "dft", "known_error": "On compounds with a large volume per atom in our tests, it missed measured formation enthalpies by 0.06 eV per atom and volumes by 1.7% on average. Its competing phases and elements may have used any of our builds. Put on one zero, their energies agreed within 0.13 meV per atom in nine of ten, but about one magnetic run in fifty ended in another state."}, "notes": ["A learned potential took the relaxation's first steps, and DFT finished it. No distortion of lower symmetry was looked for, except any that an order of spins or orbitals brings, so the crystal may be unstable against one.", "The values with spin–orbit coupling rest on a further run, with no atom moved and the spins started along c. All the others leave it out. In our tests on four compounds of Pb, formation energies lay 0.12 eV per atom below measured enthalpies on average without the coupling, and 0.03 below with it.", "The hull is built from a list of measured and predicted phases of these elements, in the same method. Most of those were relaxed by a learned potential and then loosely by DFT, which in a few left the potential's cell as it was.", "In our tests the cohesive energies of 22 transition metals missed by 0.4 eV per atom on average, and a compound carries its elements' errors in proportion.", "Without spin–orbit coupling, which lowers free atoms of Tl, Pb, Bi and Po, the cohesive energy is too high.", "The states at the Fermi level are averaged over about 0.1 eV.", "A label such as Cu1 counts that element's sites, in the structure's order.", "The formation energy is relative to bcc Na, fcc Pb, fcc Cu and Cl₂ molecules.", "Our list of phases has no other structure of this formula, so none was compared.", "r²SCAN binds monovalent Cu in halides too weakly against divalent Cu and the metal, by 0.3 to 0.5 eV for each Cu atom in our tests against measurement. So it makes the real CuCl, CuBr and CuI unstable, and halides with less Cu too stable.", "Without a U, r²SCAN+rVV10 can turn an insulating oxide or halide with moments into a metal.", "r²SCAN+rVV10 can give a metal moments that are too large, or that the real one lacks, and can choose the wrong order."], "caution": "Some of these results are doubtful; see the notes after them.", "values": {"formation_energy_eV_per_atom": -1.204, "energy_above_hull_meV_per_atom": 39, "cohesive_energy_eV_per_atom": 3.24, "band_gap_eV": 0.0, "states_at_fermi_level_per_eV_per_atom": 0.14, "unenhanced_sommerfeld_coefficient_mJ_per_K2_per_mol_of_atoms": 0.32, "density_g_per_cm3": 4.27, "volume_Å3_per_atom": 22.18, "magnetic_order": "ferromagnetic", "kind_of_order_is_decided_in_this_method": true, "net_moment_μB_per_formula_unit": 1.0, "formation_energy_with_spin_orbit_eV_per_atom": -1.173, "band_gap_with_spin_orbit_eV": 0.0, "states_at_fermi_level_with_spin_orbit_per_eV_per_atom": 0.14, "dimensions_of_bonding": 3, "is_polar": true, "nearest_neighbours_Å": {"Cu–Cl": 2.31, "Na–Cl": 2.79, "Pb–Cl": 2.89}, "neighbours": {"Na": "6 Cl at 2.79 to 2.99 Å", "Pb": "6 Cl at 2.89 to 2.94 Å", "Cu1 and Cu2": "6 Cl at 2.31 to 2.77 Å [CuCl₆ octahedron, uneven bonds, angles 83 to 95°]", "Cl1, Cl2 and Cl6": "2 Cu (1 at 2.31 to 2.35 and 1 at 2.61 to 2.77 Å), 1 Pb at 2.89 to 2.94 Å and 1 Na at 2.79 to 2.99 Å", "Cl3, Cl4 and Cl5": "2 Cu at 2.33 to 2.59 Å, 1 Pb at 2.91 to 2.94 Å and 1 Na at 2.79 to 2.97 Å"}, "shortest_distances_of_other_pairs_Å": {"Na–Cu": 3.56, "Pb–Cu": 3.6}, "lowest_mixture_of_other_formulas": [{"formula": "Cu3Cl4", "space_group": "I-42m", "share_of_atoms": 0.35, "formation_energy_eV_per_atom": -0.725, "structure_is_from": "OQMD"}, {"formula": "PbCl2", "space_group": "Pnma", "share_of_atoms": 0.3, "formation_energy_eV_per_atom": -1.464, "structure_is_from": "the Materials Project"}, {"formula": "NaCl", "space_group": "Fm-3m", "share_of_atoms": 0.2, "formation_energy_eV_per_atom": -2.147, "structure_is_from": "the Materials Project"}, {"formula": "CuCl2", "space_group": "C2/m", "share_of_atoms": 0.15, "formation_energy_eV_per_atom": -0.804, "structure_is_from": "the Materials Project"}], "energy_above_that_mixture_meV_per_atom": 39}, "structure": {"cell": {"a": 6.659, "b": 6.81, "c": 6.727, "alpha": 62.64, "beta": 60.11, "gamma": 61.14}, "sites": [["Na", "1a", 0, 0, 0], ["Pb", "1a", 0.4221, 0.4209, 0.719], ["Cu", "1a", 0.2102, 0.2018, 0.3625], ["Cu", "1a", 0.7076, 0.7171, 0.8508], ["Cl", "1a", 0.0359, 0.8555, 0.6222], ["Cl", "1a", 0.3778, 0.5808, 0.0815], ["Cl", "1a", 0.4561, 0.0525, 0.5865], ["Cl", "1a", 0.5497, 0.9857, 0.0902], ["Cl", "1a", 0.8938, 0.4399, 0.6163], ["Cl", "1a", 0.9791, 0.3537, 0.1196]], "relaxed_in": "r²SCAN+rVV10", "before_relaxation": {"source": "a calculated one from the Alexandria database", "space_group": "P1", "cell": {"a": 6.769, "b": 6.793, "c": 7.855, "alpha": 65, "beta": 65.36, "gamma": 61.2}, "sites": [["Na", "1a", 0, 0, 0], ["Pb", "1a", 0.499, 0.4943, 0.5002], ["Cu", "1a", 0.2619, 0.241, 0.248], ["Cu", "1a", 0.745, 0.76, 0.7522], ["Cl", "1a", 0.0768, 0.7073, 0.781], ["Cl", "1a", 0.2048, 0.5761, 0.2717], ["Cl", "1a", 0.416, 0.0571, 0.7115], ["Cl", "1a", 0.5662, 0.919, 0.2058], ["Cl", "1a", 0.7336, 0.4263, 0.7701], ["Cl", "1a", 0.9314, 0.2144, 0.2743]]}}, "notes_on_the_results": {"notes": ["The crystal's relaxation moved far from the starting structure.", "Through its 6 Cl, Na shares a face with 1 Cu, edges with 3 Pb and 3 Cu, and corners with 3 Cu. Through its 6 Cl, Pb shares a face with 1 Cu, edges with 3 Na and 3 Cu, and corners with 3 Cu. Through its 6 Cl, Cu1 shares faces with 1 Na and 1 Pb, and corners with 3 Na, 3 Pb and 6 Cu (Cu–Cl–Cu 148 to 157°). Through its 6 Cl, Cu2 shares edges with 3 Na and 3 Pb, and corners with 6 Cu (Cu–Cl–Cu 148 to 157°).", "It has no gap, as the valence and conduction bands overlap, by at least 0.37 eV.", "With spin–orbit coupling it has no gap, as the valence and conduction bands, of both spins together, overlap by at least 0.37 eV. Without it there is none, as they overlap by at least 0.37 eV. The two overlaps come from different k-points, so a change in them needn't all be the coupling's."]}, "run_times": {"relaxation_and_ground_state": ["The learned potential PET-MAD, first guess at the structure, which DFT may not use (10 atoms): 14 s on 4 vCPUs (AMD EPYC).", "r²SCAN+rVV10 single point, 32 runs: from 11 s (10 atoms, 5×5×5 k-mesh, light settings) to 94 s (20 atoms, 192 k-points, spin-polarised) on 16 vCPUs, summing to 16 min.", "r²SCAN+rVV10 relaxation, 2 runs (10 atoms, spin-polarised): 64 s (210 k-points, 5 steps) and 2.0 min (168 k-points, 12 steps) on 16 vCPUs (Intel Xeon).", "r²SCAN+rVV10 single point (10 atoms, 5×5×5 k-mesh, spin-polarised, light settings): 35 s on 16 vCPUs (Intel Xeon).", "r²SCAN+rVV10 single point with band energies, 4 runs (10 atoms, 384 k-points, spin-polarised): from 38 s (bands at 21 k-points) to 2.4 min (bands at 504 k-points) on 16 vCPUs (Intel Xeon), summing to 5.2 min.", "r²SCAN+rVV10 single point with density of states (10 atoms, 108 k-points, 864-point k-mesh for the density of states, spin-polarised): 41 s on 16 vCPUs (Intel Xeon).", "r²SCAN+rVV10+SOC single point with density of states (10 atoms, 108 k-points, 864-point k-mesh for the density of states): 3.9 min on 16 vCPUs (Intel Xeon).", "r²SCAN+rVV10+SOC single point with band energies (10 atoms, 108 k-points, bands at 16 k-points): 47 s on 16 vCPUs (Intel Xeon).", "Together these used 8.1 vCPU-hours."]}}